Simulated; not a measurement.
{"formula": "K2Te", "space_group": "Fm-3m", "property": "point defect", "of": {"defect": "Te vacancy"}, "method": {"name": "r²SCAN+rVV10 supercell at one k-point, searched from several starting structures in PBEsol, corrected for its size, and set against HSE06's band edges", "program": "VASP 6.6.1, with our DFT code for the band edges and the permittivity, and pydefect 0.10.1 for the correction", "known_error": "Seven anion vacancies' levels were 0.6 eV from measured ones on average; formation energies were 0.5 eV off for Schottky and Frenkel pairs, nearly all in halides, and a like calculation of neutral oxygen vacancies was 0.8 eV off."}, "notes": ["Charges from +2 to 0 were calculated, in a supercell of 48 atoms whose images lie 14.1 Å apart. There, at one mean-value k-point, away from Γ, VASP relaxed six defect structures with PBEsol, and then, with r²SCAN+rVV10, the best at each charge that the defect held. A relaxation stops, often at its first step in the second functional, once it is predicted to gain under 4 meV more in the first or 8 meV in the second, and that gain is counted. One that runs out of steps may have up to 50 meV left. The size correction (after Kumagai and Oba) uses a static permittivity of 5.4.", "The remaining notes are on the crystal's structure and ground state.", "The gap in r²SCAN+rVV10 is typically 20 to 30% too narrow, by our tests.", "With spin–orbit coupling a gap in r²SCAN+rVV10 is usually too narrow, so it needn't be nearer the real one than the gap without."], "caution": "Some of these results are doubtful; see the notes after them.", "structure": {"cell": {"a": 8.12}, "sites": [["K", "8c", 0.25, 0.25, 0.25], ["Te", "4a", 0, 0, 0]], "relaxed_in": "r²SCAN+rVV10", "starting_structure": "a measured one from the Crystallography Open Database"}, "values": {"host_band_gap_eV": 2.99, "stable_charges": [2, 1, 0], "further_charges_may_be_stable": true, "transition_levels": [{"charges": "+2/+1", "above_valence_band_eV": 0.89, "below_conduction_band_eV": 2.11}, {"charges": "+1/0", "above_valence_band_eV": 2.15, "below_conduction_band_eV": 0.84}], "formation_energy_with_fermi_level_at_valence_band_top_eV": {"+2": -2.53, "+1": -1.64, "0": 0.52}, "formation_energy_with_fermi_level_in_mid_gap_eV": -0.14, "growth_for_these_energies": {"favours_the_defect": "most", "chemical_potentials_from_elements_at_0_K_eV": {"Te": -3.62}, "in_equilibrium_with": ["elemental K"]}, "opposite_growth": {"chemical_potentials_from_elements_at_0_K_eV": {"Te": -0.75}, "in_equilibrium_with": ["solid K₅Te₃ from the Materials Project"], "adds_to_formation_energy_eV": 2.86}, "unpaired_electrons": {"+2": 0, "+1": 1, "0": 0}, "capture_of_a_carrier": {"charge_before": 2, "captures": "electron", "zero_phonon_line_eV": 2.1, "relaxation_energy_eV": 0.6, "mean_phonon_energy_meV": 11, "huang_rhys_factor": 57.0, "classical_barrier_to_nonradiative_capture_eV": 0.94, "emission_peak_if_radiative_eV": 1.5, "emission_width_at_300_K_eV": 0.42}}, "ground_state": {"method": "r²SCAN+rVV10", "program": "our DFT code", "energy_above_hull_meV_per_atom": 0, "magnetic_order": "none"}, "notes_on_the_results": {"notes": ["Aligned by the mean electrostatic potential, HSE06's valence-band top lies 0.28 eV below r²SCAN+rVV10's, and its conduction-band bottom 0.20 eV above r²SCAN+rVV10's, whose gap is 2.52 eV with the supercell's settings. These values leave out spin–orbit coupling, which narrows the ground state's gap by 0.21 eV. Unless it is said below, a deep level stays put while those edges move, so its depth changes by that edge's shift.", "At a charge of +2, its 8 nearest K (at first 3.52 Å away) move about 0.45 Å outwards. At a charge of +1, with one unpaired electron and 68% of the atoms' spin on eight K, its 8 nearest K (at first 3.52 Å away) move about 0.2 Å outwards. At a charge of 0, its 8 nearest K (at first 3.52 Å away) move about 0.05 Å outwards.", "At a charge of +2 the defect can capture an electron from the conduction-band bottom, which frees 2.10 eV. The atoms then move, by 4.9 amu^½ Å in mass-weighted distance, and give 0.60 eV to phonons, so the emission peaks at 1.50 eV. Of that relaxation, 0.21 eV is the correction for the cell's size, mostly for the ions' polarisation beyond it. The motion and its forces are only those within the cell. By the forces that set off that motion, the phonons' mean energy is 11 meV, and so the Huang–Rhys factor is 57. That makes the band 0.19 eV wide at half its height in the cold, and 0.42 eV at 300 K. The two states' parabolas cross 0.94 eV up, which is the classical barrier to capture without light. Any error in HSE06's gap passes into these energies. Stiff modes rule the phonons' mean energy, so the Huang–Rhys factor is a lower bound. In our tests in GaN, this method's emission peaks were 0.15 to 0.9 eV too low.", "No run was made at a negative charge, since the search stops where PBEsol shows no level of the defect's own for more electrons, so such a state isn't ruled out.", "With the Fermi level less than 1.64 eV above the valence-band top its energy is below zero, so it would form until it had pushed the Fermi level back.", "HSE06 often makes so wide a gap too narrow, by a few tenths of an eV or, in the widest, by over 2 eV, so levels may lie further from one edge or both than is given, and one just inside the true gap may be missed. The edges' error also passes into the formation energies of charged states, and of those with a shallow or localised carrier.", "Another form of this crystal is 1 meV per atom lower, so this one may be unstable to a distortion that this supercell can't hold."]}, "run_times": {"this_property": ["Our DFT code, r²SCAN single point, 2 runs (3 atoms): 4 s (4×4×4 k-mesh) and 4 s (7×7×7 k-mesh) on 4 vCPUs (AMD EPYC).", "Our DFT code, r²SCAN single point with band energies, 2 runs (3 atoms, 4×4×4 k-mesh): 3 s (bands at 12 k-points) and 4 s (bands at 33 k-points) on 4 vCPUs (AMD EPYC).", "Our DFT code, HSE06 single point with band energies (3 atoms, 4×4×4 k-mesh, bands at 1 k-point): 10 s on 16 vCPUs (AMD EPYC).", "Our DFT code, r²SCAN single point with band energies (3 atoms, 5×5×5 k-mesh, bands at 4 k-points): 5 s on 4 vCPUs (AMD EPYC).", "Our DFT code, r²SCAN DFPT Γ-point phonons, permittivity and Born charges with their ground state (3 atoms, 5×5×5 k-mesh, further k-points of its own for the field's response): 17 s on 4 vCPUs (AMD EPYC).", "pydefect, finite-size charge corrections, 8 runs: 2 to 4 s each on 4 vCPUs, summing to 23 s.", "Its runs, timed or not, include those on the perfect crystal, and any on an element, but not those behind its hull of competing phases."]}}